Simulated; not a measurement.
{"material": "amorphous SiO₂/largely crystalline HfO₂ with an oxide layer of 75% Ca and 25% La", "family": "dipole layers between amorphous silica and largely crystalline hafnia", "design": {"dopant": "La", "codopant": "Ca", "share": 75}, "added_cations_1e14_per_cm2": {"Ca": 5.44, "La": 1.81}, "method": "Learned potentials made this structure. NEP89 quenched the two films, and PET-MAD relaxed them, and then, with every mass set to 25 u, melted the middle of the stack at 5000 K, held it at 3200 K for 4.5 ps, cooled it to 1400 K in 9 ps and then to 100 K, and relaxed it. r²SCAN at 500 eV (PAW, Γ point, dipole correction) then relaxed it for up to 12 steps, towards 0.12 eV/Å. Atoms tagged 0 stayed where the potentials put them, and those tagged 2 moved as one body. The undoped stacks' and crystalline oxides' values were calculated beforehand in the DFT code, with the same PAW files. A threshold shift is the vacuum step of a blank, which is the same stack with a layer of HfO₂, less this stack's.", "check_against_measurements": "This method missed its check: for six elements, differences between mean shifts were 0.32 V off, where 0.25 was allowed and predicting no change gives 0.44. That supports a large change's direction, and not its size. The other quantities are unchecked. No measured shift was compared for Ca.", "limits": "There is no silicon channel, gate metal or fixed charge, and the layer was put at the interface by hand. The potentials have no explicit long-range electrostatics. PET-MAD's energies favour large dipoles more than r²SCAN's do, so it probably exaggerates differences between layers. The slab's free faces can set its gap. The melt's height is fixed by an assumed volume for each oxide, which the added thickness mostly repeats.", "note": "This is one small glass. Its step scatters from glass to glass by 0.6 to 1.2 V, depending on the layer, so only the mean of many is a prediction. A state's shares are as the DFT code divides it among the atoms, and another division would give other shares.", "zero_of_the_shifts": "The blank only adds HfO₂ to HfO₂, which should shift nothing, yet its vacuum step lies 0.26 ± 0.05 V from that of the stack with no layer, for an unknown cause. So the zero of these shifts is unsure by about that much, and those from the blank were mostly more negative than the measured ones.", "threshold_shift_of_all_cells_V": {"mean": -0.811, "standard_error": 0.077, "cells": 128, "mean_from_the_stack_with_no_layer": -0.547}, "r2SCAN": {"vacuum_step_hafnia_less_silica_eV": -0.188, "slab_gap_eV": 4.128, "highest_filled_state_shares": {"Si": 0.0, "O": 0.95, "Hf": 0.05, "Ca": 0.0, "La": 0.0}, "lowest_empty_state_shares": {"Si": 0.17, "O": 0.63, "Hf": 0.04, "Ca": 0.1, "La": 0.06}, "threshold_shift_V": -0.664, "largest_force_left_eV_per_angstrom": 0.094, "dopants": {"Ca": {"effective_coordination_number": 4.56, "oxygen_bond_angstrom": 2.353, "share_of_its_oxygens_on_Si": 0.36, "share_of_its_oxygens_on_Hf": 0.68}, "La": {"effective_coordination_number": 5.41, "oxygen_bond_angstrom": 2.473, "share_of_its_oxygens_on_Si": 0.45, "share_of_its_oxygens_on_Hf": 0.55}}, "Si_O_Si_bridges": 45, "oxygens_on_one_Si": 7, "O_O_bonds": 0}, "structure_from_the_learned_potentials": {"cell_angstrom": [10.5, 10.5, 29.0], "elements": "Si O Si O O O O O O Si O O O O Si Si O Si O Si O O O O Si O Si Si O O Si O O Si Si Si O O O Si O Si O O O Si Si Si Si O O O O O O O O O O O Si Si O O Si O O Si O O O O O O O Hf Hf O O Hf O O O Hf O O Hf O Hf O O Hf O Hf O O Hf Hf O O Hf O O Hf O O O O Hf Hf Hf O O O O O Hf O Hf O O O O O O O O Hf Hf O O O Hf Hf Hf O O O O O O Hf Hf O Ca Ca O La La O O O O Ca O Ca O O O Ca Ca", "tags": "00010100001101010001111001111001111101100101001000011001000111011110001111212111112121212121211111221211212122221112212222211211122122121222122211111111111111111", "positions_angstrom": [[9.522, 5.212, 6.47], [1.116, 10.161, 7.68], [8.882, 2.516, 6.463], [1.199, 0.189, 12.548], [2.77, 6.05, 5.637], [5.797, 8.987, 13.624], [8.828, 3.955, 5.686], [6.67, 3.954, 9.036], [2.35, 8.626, 5.755], [1.227, 9.735, 6.09], [3.136, 8.806, 12.955], [5.786, 7.014, 10.62], [7.623, 1.512, 6.196], [4.252, 8.589, 9.911], [9.323, 7.994, 6.409], [3.332, 4.415, 9.2], [2.025, 3.406, 5.375], [4.542, 7.228, 8.92], [2.175, 1.933, 7.425], [1.908, 1.25, 11.538], [8.672, 1.165, 10.604], [1.168, 1.379, 10.055], [1.96, 2.677, 12.309], [5.944, 7.46, 8.101], [6.15, 8.318, 6.721], [3.44, 0.54, 11.292], [7.104, 7.862, 10.749], [9.682, 7.753, 9.524], [3.134, 0.208, 8.865], [8.635, 5.38, 7.837], [1.447, 2.0, 5.968], [7.05, 9.548, 10.487], [6.396, 2.295, 10.901], [6.786, 7.64, 13.571], [0.257, 6.512, 12.179], [2.4, 4.211, 11.825], [1.71, 0.561, 5.247], [4.261, 3.122, 9.503], [1.884, 9.048, 10.698], [3.375, 7.465, 6.205], [9.518, 6.581, 5.627], [8.089, 2.559, 11.234], [7.717, 8.217, 6.302], [4.006, 5.83, 9.605], [3.365, 7.484, 7.831], [2.111, 4.739, 6.351], [1.674, 9.119, 12.341], [8.258, 4.146, 8.812], [6.875, 0.624, 7.362], [3.033, 4.495, 7.646], [9.944, 7.774, 7.915], [5.782, 6.385, 13.472], [2.103, 4.177, 10.207], [5.924, 9.937, 6.814], [8.842, 2.826, 8.06], [9.667, 9.327, 10.0], [4.935, 7.755, 5.75], [0.576, 4.932, 6.849], [10.242, 9.147, 5.721], [0.023, 6.805, 10.553], [8.377, 10.288, 9.814], [5.785, 2.695, 9.423], [5.98, 1.523, 8.354], [8.163, 7.255, 9.708], [3.226, 9.769, 10.131], [8.705, 3.842, 10.38], [7.716, 7.822, 12.251], [1.67, 0.915, 8.578], [10.326, 1.927, 6.091], [8.086, 10.448, 8.207], [3.912, 4.415, 12.292], [0.617, 8.003, 12.785], [10.374, 8.466, 18.993], [5.411, 8.988, 16.358], [1.461, 4.79, 23.748], [1.996, 0.189, 17.09], [8.466, 6.235, 22.218], [3.736, 5.165, 17.743], [8.429, 1.728, 19.85], [9.658, 9.884, 17.827], [0.958, 6.083, 17.062], [3.019, 0.024, 15.382], [6.709, 2.399, 21.742], [5.836, 4.326, 17.002], [1.454, 2.346, 23.686], [7.756, 7.469, 14.841], [3.21, 3.642, 23.324], [1.554, 6.336, 19.992], [6.711, 3.649, 23.329], [6.108, 2.235, 17.608], [4.964, 10.04, 23.745], [10.382, 2.56, 19.513], [10.208, 7.642, 21.727], [3.201, 5.082, 19.613], [0.087, 1.175, 17.98], [5.036, 1.032, 20.028], [7.212, 8.016, 16.72], [2.645, 5.515, 16.086], [6.714, 10.369, 21.932], [8.467, 10.047, 23.743], [6.526, 2.58, 19.578], [3.214, 5.113, 21.933], [6.232, 6.289, 17.314], [10.217, 6.336, 18.762], [10.21, 10.368, 21.921], [1.53, 4.23, 15.13], [3.209, 2.392, 21.737], [8.571, 6.29, 20.088], [4.964, 0.983, 22.223], [10.214, 8.896, 23.311], [1.462, 0.98, 22.21], [10.203, 2.396, 21.731], [3.2, 7.202, 15.219], [4.527, 3.508, 19.729], [2.929, 1.931, 17.487], [8.462, 2.354, 23.694], [4.964, 6.231, 22.221], [1.484, 1.003, 20.142], [3.215, 8.894, 23.315], [6.724, 7.647, 21.736], [3.218, 7.64, 21.732], [3.216, 10.365, 21.924], [4.958, 4.792, 23.753], [0.45, 9.572, 16.473], [1.85, 3.529, 19.616], [1.463, 7.599, 23.68], [4.466, 4.26, 15.469], [6.72, 6.48, 19.388], [3.194, 1.97, 19.5], [8.474, 7.603, 23.693], [6.713, 5.12, 21.939], [6.834, 4.42, 18.916], [8.462, 0.987, 22.216], [1.463, 6.226, 22.214], [4.073, 8.894, 14.882], [4.957, 2.349, 23.698], [5.406, 1.759, 14.1], [4.969, 7.6, 23.691], [8.463, 4.797, 23.75], [10.213, 5.114, 21.929], [4.852, 6.273, 20.126], [6.719, 8.897, 23.321], [10.209, 3.643, 23.32], [1.465, 10.04, 23.735], [3.241, 2.426, 15.007], [5.257, 9.86, 18.484], [1.657, 5.608, 12.253], [9.702, 5.39, 15.444], [6.047, 4.004, 13.536], [2.991, 9.736, 18.447], [8.062, 2.74, 12.794], [8.912, 6.88, 17.244], [9.739, 5.815, 13.179], [7.042, 1.425, 15.744], [7.284, 3.974, 15.651], [1.787, 8.778, 20.104], [9.926, 4.266, 18.691], [7.975, 9.983, 16.764], [6.871, 8.363, 18.746], [4.063, 6.744, 12.046], [5.641, 0.427, 12.35]]}, "structure_after_r2SCAN": {"cell_angstrom": [10.5, 10.5, 29.0], "elements": "Si O Si O O O O O O Si O O O O Si Si O Si O Si O O O O Si O Si Si O O Si O O Si Si Si O O O Si O Si O O O Si Si Si Si O O O O O O O O O O O Si Si O O Si O O Si O O O O O O O Hf Hf O O Hf O O O Hf O O Hf O Hf O O Hf O Hf O O Hf Hf O O Hf O O Hf O O O O Hf Hf Hf O O O O O Hf O Hf O O O O O O O O Hf Hf O O O Hf Hf Hf O O O O O O Hf Hf O Ca Ca O La La O O O O Ca O Ca O O O Ca Ca", "tags": "00010100001101010001111001111001111101100101001000011001000111011110001111212111112121212121211111221211212122221112212222211211122122121222122211111111111111111", "positions_angstrom": [[9.522, 5.212, 6.47], [1.116, 10.161, 7.68], [8.882, 2.516, 6.463], [1.074, 0.121, 12.499], [2.77, 6.05, 5.637], [5.7, 8.887, 13.529], [8.828, 3.955, 5.686], [6.67, 3.954, 9.036], [2.35, 8.626, 5.755], [1.227, 9.735, 6.09], [3.04, 8.749, 12.883], [5.713, 7.002, 10.511], [7.623, 1.512, 6.196], [4.221, 8.613, 9.882], [9.323, 7.994, 6.409], [3.294, 4.405, 9.207], [2.025, 3.406, 5.375], [4.542, 7.228, 8.92], [2.175, 1.933, 7.425], [1.801, 1.202, 11.528], [8.642, 1.14, 10.599], [1.099, 1.35, 10.03], [1.828, 2.629, 12.291], [5.944, 7.46, 8.101], [6.15, 8.318, 6.721], [3.337, 0.508, 11.304], [7.042, 7.843, 10.674], [9.644, 7.727, 9.515], [3.128, 0.226, 8.879], [8.635, 5.38, 7.837], [1.447, 2.0, 5.968], [6.999, 9.529, 10.445], [6.377, 2.287, 10.894], [6.694, 7.546, 13.474], [0.174, 6.446, 12.138], [2.304, 4.146, 11.802], [1.71, 0.561, 5.247], [4.256, 3.132, 9.492], [1.81, 9.013, 10.638], [3.375, 7.465, 6.205], [9.518, 6.581, 5.627], [8.073, 2.538, 11.228], [7.717, 8.217, 6.302], [3.908, 5.845, 9.606], [3.365, 7.484, 7.831], [2.111, 4.739, 6.351], [1.575, 9.06, 12.282], [8.258, 4.146, 8.812], [6.875, 0.624, 7.362], [3.033, 4.495, 7.646], [9.944, 7.774, 7.915], [5.716, 6.28, 13.316], [2.044, 4.11, 10.174], [5.924, 9.937, 6.814], [8.842, 2.826, 8.06], [9.623, 9.289, 10.02], [4.935, 7.755, 5.75], [0.576, 4.932, 6.849], [10.242, 9.147, 5.721], [-0.037, 6.736, 10.507], [8.35, 10.263, 9.814], [5.776, 2.699, 9.418], [5.98, 1.523, 8.354], [8.115, 7.245, 9.644], [3.166, 9.752, 10.129], [8.701, 3.819, 10.377], [7.641, 7.756, 12.171], [1.67, 0.915, 8.578], [10.326, 1.927, 6.091], [8.086, 10.448, 8.207], [3.823, 4.334, 12.247], [0.514, 7.948, 12.719], [10.326, 8.413, 18.864], [5.325, 8.921, 16.295], [1.434, 4.808, 23.641], [1.922, 0.124, 17.012], [8.44, 6.253, 22.111], [3.667, 5.153, 17.637], [8.4, 1.692, 19.762], [9.596, 9.794, 17.669], [0.888, 6.02, 16.924], [2.946, -0.043, 15.302], [6.683, 2.418, 21.635], [5.75, 4.27, 16.941], [1.428, 2.365, 23.578], [7.638, 7.355, 14.749], [3.183, 3.661, 23.217], [1.507, 6.325, 19.871], [6.684, 3.668, 23.222], [6.04, 2.188, 17.515], [4.938, 10.059, 23.638], [10.348, 2.512, 19.4], [10.181, 7.66, 21.62], [3.165, 5.076, 19.518], [0.02, 1.084, 17.872], [4.992, 1.005, 19.918], [7.136, 7.945, 16.625], [2.58, 5.439, 15.978], [6.688, 10.388, 21.824], [8.44, 10.065, 23.635], [6.498, 2.523, 19.473], [3.188, 5.132, 21.826], [6.165, 6.225, 17.231], [10.183, 6.29, 18.661], [10.184, 10.387, 21.814], [1.475, 4.129, 15.036], [3.182, 2.41, 21.63], [8.556, 6.255, 19.98], [4.938, 1.002, 22.115], [10.188, 8.914, 23.204], [1.435, 0.999, 22.103], [10.176, 2.414, 21.624], [3.182, 7.103, 15.088], [4.498, 3.499, 19.588], [2.866, 1.867, 17.381], [8.436, 2.372, 23.587], [4.938, 6.25, 22.114], [1.451, 0.999, 20.027], [3.189, 8.913, 23.208], [6.698, 7.666, 21.629], [3.191, 7.659, 21.625], [3.19, 10.384, 21.817], [4.932, 4.811, 23.646], [0.4, 9.504, 16.327], [1.819, 3.521, 19.499], [1.437, 7.617, 23.573], [4.392, 4.171, 15.39], [6.7, 6.409, 19.289], [3.159, 1.974, 19.391], [8.447, 7.622, 23.586], [6.687, 5.138, 21.832], [6.814, 4.362, 18.824], [8.435, 1.006, 22.109], [1.437, 6.245, 22.107], [3.996, 8.832, 14.812], [4.93, 2.368, 23.591], [5.328, 1.665, 14.028], [4.943, 7.618, 23.584], [8.437, 4.816, 23.642], [10.186, 5.132, 21.821], [4.824, 6.264, 20.014], [6.693, 8.915, 23.214], [10.183, 3.662, 23.213], [1.438, 10.059, 23.628], [3.159, 2.344, 14.946], [5.146, 9.706, 18.476], [1.585, 5.558, 12.208], [9.635, 5.261, 15.391], [5.978, 3.914, 13.491], [2.892, 9.624, 18.338], [8.047, 2.689, 12.789], [8.846, 6.825, 17.155], [9.649, 5.728, 13.104], [6.94, 1.328, 15.678], [7.192, 3.915, 15.577], [1.671, 8.773, 20.039], [9.894, 4.198, 18.543], [7.915, 9.906, 16.606], [6.849, 8.304, 18.646], [3.968, 6.671, 11.996], [5.562, 0.357, 12.293]]}, "run_times": ["melt and quench of 2 cells with the learned potential PET-MAD, 64 runs (161 atoms): 1,942 to 5,912 s each on 4 vCPUs (AMD EPYC, Intel Xeon).", "r²SCAN relaxation, 128 runs (161 atoms): 113 to 760 s each on 16 vCPUs (AMD EPYC, Intel Xeon).", "HSE06 single point, 4 runs (161 atoms): 579 to 783 s each on 16 vCPUs (AMD EPYC, Intel Xeon)."]}